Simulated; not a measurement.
{"formula": "Ca2ZrTiSi2O10", "space_group": "P-1", "property": "lattice thermal conductivity", "of": {"temperature_K": 300}, "method": {"name": "the phonons' Boltzmann equation with three-phonon, four-phonon and isotope scattering, and wave-like tunnelling between branches, on forces from r²SCAN", "program": "The DFT code, phono3py 4.13 and FourPhonon 1.3, with our own scripts for the force constants", "known_error": "In our test of r²SCAN near 300 K on 44 crystals that are bonded in three dimensions, it lay typically 13% above single crystals' measured values and 50% above polycrystals', and one in ten was off by a factor of 2."}, "notes": ["Zr and Ti are ordered here on sites with like surroundings, over which a real sample may mix them at random. The conductivity is the ordered model's. Scattering by disorder is left out, so the disordered alloy's may be several times lower, above all where it mixes unlike masses.", "The conductivity is a mean over directions, for the perfect lattice as it is at 0 K, whether or not that survives to this temperature.", "The force constants were fitted to the forces in 142 randomly displaced supercells, with Born charges found by perturbation theory with r²SCAN.", "The strongest bonds set the cubic forces' share, which says little of a loosely held atom.", "The carriers' medians are weighted by the heat that each mode carries, and that of the free path needn't be the product of the other two. These medians follow whichever modes still carry the heat, so more scattering can raise them.", "Branches are counted from the lowest at each wavevector.", "The phonons' mesh has 441 wavevectors, and a listed mode's share of the heat is that of all its equivalent wavevectors together. The modes nearest Γ also stand for the longer waves that the mesh misses, so their shares, and those of the lowest frequencies, depend on the mesh.", "Tunnelling between branches is in the conductivity, and is left out of the shares of the heat and of the medians.", "Wavevectors q are in the reciprocal axes of the conventional cell.", "The remaining notes are on the crystal's structure and ground state.", "In a wide-gap oxide of Ti, V, Nb, Ta, Mo or W, the gap in r²SCAN is typically 0 to 15% below the measured edge of absorption, by our tests."], "structure": {"cell": {"a": 5.415, "b": 5.583, "c": 7.252, "alpha": 104.26, "beta": 102.65, "gamma": 106.41}, "sites": [["Ca", "2i", 0.3373, 0.6684, 0.7041], ["Zr", "1a", 0, 0, 0], ["Ti", "1b", 0, 0, 0.5], ["Si", "2i", 0.323, 0.6858, 0.2556], ["O", "2i", 0.0876, 0.9294, 0.7379], ["O", "2i", 0.0943, 0.6815, 0.3733], ["O", "2i", 0.2724, 0.3915, 0.1113], ["O", "2i", 0.323, 0.8888, 0.1289], ["O", "2i", 0.3894, 0.2396, 0.5691]], "relaxed_in": "r²SCAN", "starting_structure": "a calculated one from the Materials Project"}, "values": {"conductivity_W_per_m_K": 3.3, "conductivity_by_axis_W_per_m_K": {"a": 3.1, "b": 3.7, "c": 2.9}, "principal_conductivities_W_per_m_K": [2.6, 3.5, 3.8], "isotopically_pure_conductivity_W_per_m_K": 3.3, "conductivity_in_100_nm_grains_W_per_m_K": 2.7, "conductivity_by_axis_within_one_100_nm_grain_W_per_m_K": {"a": 2.7, "b": 3.0, "c": 2.5}, "frequency_below_which_heat_is_carried_in_100_nm_grains_cm-1": {"50%": 126, "90%": 547}, "percent_of_heat_by_the_lowest_three_branches_in_100_nm_grains": 46, "lattice_thermal_diffusivity_mm2_per_s": 1.4, "isochoric_heat_capacity_MJ_per_m3_K": 2.42, "heat_carriers": {"median_free_path_nm": 6.8, "median_speed_km_per_s": 3.5, "median_lifetime_ps": 2.1, "percent_of_heat_capacity_that_carries_half_the_heat": 1.2}, "frequency_below_which_heat_is_carried_cm-1": {"50%": 92, "90%": 491}, "percent_of_heat_by_frequency_cm-1": {"0 to 100": 52, "100 to 200": 21, "200 to 300": 10, "300 to 400": 5, "400 to 500": 3, "500 to 600": 3, "600 to 700": 5, "over 700": 2}, "percent_of_heat_by_branch": {"1": 15, "2": 24, "3": 16, "4": 4, "5": 4, "6": 3, "7 to 48": 34}, "modes_that_carry_the_most_heat": [{"branch": 1, "at": "q = (0, 0, 1/7)", "equivalent_wavevectors": 2, "frequency_cm-1": 29, "speed_km_per_s": 4.2, "lifetime_ps": 34, "percent_of_heat": 3.5}, {"branch": 2, "at": "q = (0, 0, 1/7)", "equivalent_wavevectors": 2, "frequency_cm-1": 34, "speed_km_per_s": 4.8, "lifetime_ps": 21, "percent_of_heat": 2.8}, {"branch": 3, "at": "q = (0, 1/7, −1/7)", "equivalent_wavevectors": 2, "frequency_cm-1": 73, "speed_km_per_s": 7.5, "lifetime_ps": 6.9, "percent_of_heat": 2.7}, {"branch": 2, "at": "q = (1/9, 0, 0)", "equivalent_wavevectors": 2, "frequency_cm-1": 39, "speed_km_per_s": 5.1, "lifetime_ps": 16, "percent_of_heat": 2.5}, {"branch": 2, "at": "q = (1/9, −1/7, 0)", "equivalent_wavevectors": 2, "frequency_cm-1": 47, "speed_km_per_s": 4.6, "lifetime_ps": 16, "percent_of_heat": 2.3}, {"branch": 1, "at": "q = (0, 1/7, 0)", "equivalent_wavevectors": 2, "frequency_cm-1": 34, "speed_km_per_s": 3.4, "lifetime_ps": 28, "percent_of_heat": 2.3}, {"branch": 2, "at": "q = (1/9, 0, −1/7)", "equivalent_wavevectors": 2, "frequency_cm-1": 37, "speed_km_per_s": 4.7, "lifetime_ps": 16, "percent_of_heat": 2.1}, {"branch": 3, "at": "q = (0, 0, 1/7)", "equivalent_wavevectors": 2, "frequency_cm-1": 50, "speed_km_per_s": 6.2, "lifetime_ps": 8.9, "percent_of_heat": 1.9}], "heat_capacity_weighted_anharmonic_linewidth_percent_of_frequency": 3.2, "cubic_forces_at_classical_thermal_displacements_percent_of_harmonic": 14, "four_phonon_percent_of_heat_carrying_phonons_scattering": 14, "tunnelling_percent_of_conductivity": 18}, "ground_state": {"method": "r²SCAN", "program": "dft", "energy_above_hull_meV_per_atom": 10, "magnetic_order": "none"}, "notes_on_the_results": {"notes": ["The direction of the lowest principal value lies 35° from c.", "The conductivity would be 18% higher without four-phonon scattering, and unchanged in the relaxation-time approximation.", "Our own correction for the longest sound waves, which phono3py's mesh samples poorly, gives 12% of the conductivity.", "The grains' walls are taken to scatter every phonon. The conductivity in grains includes 0.60 W/(m K) of tunnelling, which was calculated again with the walls' scattering added to the modes' widths. The values by axis within one grain include tunnelling.", "Tunnelling isn't calculated again for the mean values without four-phonon scattering and with one isotope of each element, but is held at 0.60 W/(m K).", "By the fitted force constants, the lowest optical mode at Γ is 100 cm⁻¹, moving the atoms mostly along c, with 66% of its kinetic energy on Ca, 15% on O and 11% on Ti; and the lowest mode of the waves that double the cell, at q = (1/2, 0, 0), is 52 cm⁻¹, with 43% of its kinetic energy on Ca, 30% on Zr and 17% on O. A mode can be low because its atoms are heavy, so these shares needn't show which atom is held most loosely.", "A separate calculation of its harmonic spectrum, by frozen waves, found no imaginary mode at its own wavevectors."]}, "run_times": {"this_property": ["Drawing of randomly displaced supercells: 3 s on 4 vCPUs (AMD EPYC).", "r²SCAN single point, 96 runs: from 7 s (48 atoms, 6 k-points) to 1.8 min (64 atoms, 2×2×2 k-mesh) on 4 vCPUs, summing to 40 min.", "r²SCAN single point, 50 runs: from 5 s (80 atoms, 4 k-points) to 23 s (80 atoms, 6 k-points) on 16 vCPUs, summing to 8.9 min.", "r²SCAN DFPT permittivity and Born charges with their ground state (16 atoms, 60 k-points, further k-points of its own for the field's response): 15 s on 16 vCPUs (AMD EPYC).", "phono3py and FourPhonon, phonon Boltzmann transport with three-phonon scattering and randomly sampled four-phonon processes, after a fit of force constants to given forces (16 atoms, 441 three-phonon q-points): 14 min on 16 vCPUs (AMD EPYC).", "Together these used 8.8 vCPU-hours."]}}